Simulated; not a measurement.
{"formula": "Ca2RhZrO6", "space_group": "P2_1/c", "property": "magnetic ordering temperature, exchange couplings and magnons", "method": {"name": "r²SCAN fit to collinear orders' energies, with a classical Monte Carlo", "program": "The DFT code and UppASD 6.0.2", "known_error": "On insulators in our tests, it came within a quarter of the measured ordering temperature for 8 of 17, and was mostly too high."}, "notes": ["The couplings are from the energies of collinear orders, with the relaxed crystal held. 17 runs were made, in cells of up to 40 atoms. The k-meshes have 80 to 160 points.", "The Curie–Weiss temperature is much rougher than an ordering temperature, and can have the wrong sign where couplings compete.", "A coupling's neighbours are the number of such pairs that an atom of its first site has, on average.", "With the same couplings, quantum spins S would have mean-field and Curie–Weiss temperatures (S + 1)/S times as large as these classical ones.", "The remaining notes are on the crystal's structure and ground state.", "r²SCAN can choose the wrong magnetic order, or give one to a crystal that really has none."], "caution": "Some of these results are doubtful; see the notes after them.", "structure": {"cell": {"a": 5.493, "b": 5.648, "c": 9.513, "beta": 124.97}, "sites": [["Ca", "4e", 0.2333, 0.0525, 0.7493], ["Rh", "2a", 0, 0, 0], ["Zr", "2d", 0.5, 0, 0.5], ["O", "4e", 0.1444, 0.211, 0.4496], ["O", "4e", 0.2415, 0.7037, 0.4475], ["O", "4e", 0.3389, 0.0298, 0.2427]], "relaxed_in": "r²SCAN", "starting_structure": "a calculated one from the Alexandria database"}, "values": {"curie_temperature_K": 69, "mean_field_temperature_K": 87, "curie_weiss_temperature_K": 87, "model_keeps_the_order": true, "magnon_bandwidth_meV": 77, "spin_wave_stiffness_meV_Å2": 244, "exchange_stiffness_pJ_per_m": 0.81, "mean_spins_with_what_they_induce_μB": {"Rh": 1.0}, "chief_couplings": [{"pair": "Rh–Rh", "distance_Å": 5.53, "neighbours": 4, "J_meV": 3.07}, {"pair": "Rh–Rh", "distance_Å": 5.55, "neighbours": 4, "J_meV": 1.76}, {"pair": "Rh–Rh", "distance_Å": 5.65, "neighbours": 2, "J_meV": 0.54}, {"pair": "Rh–Rh", "distance_Å": 7.8, "neighbours": 2, "J_meV": 0.3}, {"pair": "Rh–Rh", "distance_Å": 7.88, "neighbours": 2, "J_meV": 0.8}]}, "ground_state": {"method": "r²SCAN", "program": "dft", "energy_above_hull_meV_per_atom": 34, "magnetic_order": "ferromagnetic"}, "notes_on_the_results": {"notes": ["They are fitted to E = −Σ J e·e over pairs of unit vectors, so a positive J favours parallel spins. There are 6 couplings, out to 7.9 Å, which take in those of longer bonds. Of the couplings, 1 is too small to tell from none, and taken as none. The fit misses the energies by 0.23 meV per spin, where those energies span 19 meV per spin. So large a misfit could hide weak couplings that matter, so the results are rough. In this method it is a metal, whose couplings can reach much further than these cells show, so the fit is rougher than an insulator's.", "All of one atom's couplings add up to: Rh +22.6 meV.", "In the model this order is stable against every small turn, so no spiral, canting or other order lies lower.", "Moments this small change their size as they turn, which the model leaves out, so the temperatures may be wrong by a factor of two or more.", "The magnons are from linear spin-wave theory without anisotropy. Their stiffness is the geometric mean of three principal values that run from 170 to 350 meV Å². The higher magnons would be broadened by the electrons' spin flips.", "The remaining notes are on the crystal's structure and ground state.", "Without a U, the gap in r²SCAN of a compound with moments on an open d shell can be several times too narrow.", "The ground state leaves out spin–orbit coupling, which is strong on Rh, and can change or remove the moments, and with them the order and any gap."]}, "run_times": {"this_property": ["r²SCAN single point, 17 runs (spin-polarised): from 20 s (20 atoms, 160 k-points) to 2.0 min (40 atoms, 96 k-points) on 16 vCPUs (AMD EPYC), summing to 18 min.", "UppASD, classical Heisenberg Monte Carlo temperature scan with the model's ground state and spin waves (2 spins and 14 couplings per cell, supercells of some thousands of spins): 34 s on 16 vCPUs (AMD EPYC).", "Together these used 4.9 vCPU-hours."]}}